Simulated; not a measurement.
{"formula": "La2Si", "space_group": "P-62m", "property": "plasma frequency and Fermi velocity", "method": {"name": "r²SCAN", "program": "The DFT code and BoltzTraP2 26.3.1", "known_error": "In our tests on 28 metals, its plasma frequencies missed the measured ones by 13% in the median and were mostly too high, most of all in the magnets Fe and FeSn, at 1.7 and 2.6 times the measured."}, "notes": ["BoltzTraP2 interpolated the bands from 3465 irreducible k-points. The sums over the Fermi surface are at 300 K, without spin–orbit coupling. The plasma frequency is Drude's, unscreened. All electrons are taken to have one mean free path λ, which isn't calculated. Correlations that make electrons heavier are left out.", "These are the figures of the magnetic order that is given, and can change much with that order."], "caution": "The crystal's structure or ground state is in some doubt; see the notes after the results.", "values": {"plasma_frequency_eV": 1.43, "rms_fermi_velocity_1e5_m_per_s": 1.66, "resistivity_times_mean_free_path_1e-16_ohm_m2": 43.3, "lowest_plasma_frequency_eV": 1.3, "highest_plasma_frequency_eV": 1.66, "resistivity_times_mean_free_path_along_best_axis_1e-16_ohm_m2": 31.0, "resistivity_times_mean_free_path_along_worst_axis_1e-16_ohm_m2": 53.9}, "structure": {"cell": {"a": 8.306, "c": 4.434}, "sites": [["La", "3f", 0.4172, 0, 0], ["La", "3g", 0.7374, 0, 0.5], ["Si", "1a", 0, 0, 0], ["Si", "2d", "1/3", "2/3", 0.5]], "relaxed_in": "r²SCAN", "starting_structure": "a calculated one from the Alexandria database"}, "ground_state": {"method": "r²SCAN", "program": "dft", "energy_above_hull_meV_per_atom": 6, "magnetic_order": "antiferromagnetic"}, "notes_on_the_results": {"notes": ["The plasma frequency is 1.30 eV in the ab plane and 1.66 along c, with a root mean square of 1.43. On their own k-mesh, these sums have 0.83 states per eV and atom at the Fermi level.", "The resistivity times λ is 53.9 × 10⁻¹⁶ Ω m² in the ab plane and 31.0 along c, with a harmonic mean of 43.3.", "The remaining notes are on the crystal's structure and ground state.", "DFT often gives a metal weak moments that the real one lacks, so this one's may not be real.", "In its magnetic order, a distortion shifts atoms by up to 0.02 Å, which is averaged out in the structure that is given."]}, "run_times": {"this_property": ["r²SCAN single point with band energies, 17 runs (18 atoms, 198 k-points, spin-polarised): from 2.4 min (bands at 40 k-points) to 6.8 min (bands at 577 k-points) on 16 vCPUs (AMD EPYC), summing to 88 min.", "BoltzTraP2, band interpolation and Boltzmann transport, 5 runs (18 atoms): from 3 s (22 bands, 40 irreducible k-points) to 17 s (24 bands, 1,275 irreducible k-points) on 4 vCPUs (AMD EPYC), summing to 31 s.", "BoltzTraP2, band interpolation and Boltzmann transport (18 atoms, 24 bands, 3,465 irreducible k-points): 78 s on 32 vCPUs (AMD EPYC).", "Together these used 24 vCPU-hours."]}}